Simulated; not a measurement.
{"formula": "Sc2Ru3Al2", "space_group": "C2/m", "property": "electric field gradients and quadrupole couplings", "method": {"name": "r²SCAN", "program": "dft", "known_error": "In our tests on 74 crystals, 83 quadrupole couplings of various elements lay typically 10% from the measured ones, and within 25% four times in five, though small ones can be far off."}, "notes": ["The gradients are for atoms at rest. Vzz is the tensor's principal value of largest size. A coupling is the size of eQVzz/h, for the isotope's tabulated quadrupole moment Q (Stone, IAEA, INDC(NDS)-0833, 2021). A site's number counts its element's sites in the structure's order."], "caution": "Some of these results are doubtful; see the notes after them.", "values": {"sites": {"Sc": {"Vzz_1e21_V_per_m2": 2.57, "asymmetry": 0.53, "isotope": "45Sc", "quadrupole_coupling_size_MHz": 13.7, "highest_NQR_line_MHz": 2.84}, "Ru1": {"Vzz_1e21_V_per_m2": -4.76, "asymmetry": 0.52, "isotope": "101Ru", "quadrupole_coupling_size_MHz": 53.0, "highest_NQR_line_MHz": 15.2}, "Ru2": {"Vzz_1e21_V_per_m2": -2.04, "asymmetry": 0.97, "isotope": "101Ru", "quadrupole_coupling_size_MHz": 22.6, "highest_NQR_line_MHz": 6.02}, "Al": {"Vzz_1e21_V_per_m2": -1.21, "asymmetry": 0.24, "Vzz_axis": "towards a neighbouring Al", "isotope": "27Al", "quadrupole_coupling_size_MHz": 4.3, "highest_NQR_line_MHz": 1.28}}}, "structure": {"cell": {"a": 7.878, "b": 4.343, "c": 6.677, "beta": 106.98}, "sites": [["Sc", "4i", 0.2951, 0, 0.8526], ["Ru", "2a", 0, 0, 0], ["Ru", "4i", 0.4118, 0, 0.3126], ["Al", "4i", 0.1177, 0, 0.3981]], "relaxed_in": "r²SCAN", "starting_structure": "a calculated one from the Alexandria database"}, "ground_state": {"method": "r²SCAN", "program": "dft", "energy_above_hull_meV_per_atom": 58, "magnetic_order": "none"}, "notes_on_the_results": {"notes": ["By Löwdin's projections, Al's p orbital along the axis of Vzz holds 0.80 electrons, and the two across it 0.77 each on average. These counts move charge from anions to cations, so they compare only between sites with like neighbours, and to about 0.03 electron. In our tests an imbalance of under 0.2 electron followed the gradient poorly.", "At Sc, Ru1 and Ru2, a coarser mesh of k-points may change the gradient by up to a quarter, or by 0.04 × 10²¹ V/m² where it is small.", "Where the asymmetry is near 1, Vzz's sign and axis say little."]}, "run_times": {"this_property": ["r²SCAN single point with electric field gradients, 2 runs (7 atoms): 15 s (1,800 k-points) and 23 s (3,750 k-points) on 16 vCPUs (AMD EPYC).", "r²SCAN single point (7 atoms, 810 k-points): 33 s on 4 vCPUs (AMD EPYC).", "Together these used 12 vCPU-minutes."]}}